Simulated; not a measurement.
{"formula": "Cs2USe2Br2", "space_group": "I4/mmm", "property": "effective masses", "method": {"name": "r²SCAN+rVV10 without spin–orbit coupling or phonons, as the bare bands' conductivity masses, averaged over each edge's carriers at 300 K", "program": "The DFT code and BoltzTraP2 26.3.1", "known_error": "We have no test on magnets or on bands as narrow as its holes', whose masses depend strongly on the functional, and whose real carriers often hop as small polarons."}, "notes": ["A carrier's mass is the harmonic mean over directions.", "The distance to the next band is the least at one k-point, among the states within 0.1 eV of the edge.", "The masses are averaged over magnetic domains.", "The moments are held in their order, which a real crystal may have lost at 300 K. Another order, even of nearly the same energy, can halve or double a heavy mass.", "Values are capped at 50 mₑ. A heavier mass is only rough, and the interpolation's noise can make it far too light.", "In reality an actinide's 5f bands are much changed by spin–orbit coupling and by correlation, which are left out, so the figures for any edge that is made of them are only a rough guide.", "The remaining notes are on the crystal's structure and ground state.", "A partly filled 5f shell has several states in r²SCAN, and a calculation can end in one that is up to 0.1 eV per atom above the lowest, with another gap and another ranking of the magnetic orders.", "The ground state's moments on uranium are the spins alone, without the orbital moments that spin–orbit coupling brings. The real moments on uranium, and their order, may be quite different, or they may vanish.", "r²SCAN puts the filled 5f levels of uranium too high and the empty ones too low, so the real gap may be much wider than r²SCAN's.", "r²SCAN+rVV10 can choose the wrong magnetic order, or give one to a crystal that really has none."], "caution": "Some of these results are doubtful; see the notes after them.", "structure": {"cell": {"a": 5.521, "c": 18.115}, "sites": [["Cs", "4e", 0, 0, 0.3605], ["U", "2a", 0, 0, 0], ["Se", "4c", 0, 0.5, 0], ["Br", "4e", 0, 0, 0.1612]], "relaxed_in": "r²SCAN+rVV10", "starting_structure": "a calculated one from the Alexandria database"}, "values": {"electron_mass_mₑ": 2.1, "electron_masses_by_direction_mₑ": {"in the ab plane": 1.4, "along c": "over 50"}, "electron_density_of_states_mass_mₑ": 3.4, "effective_density_of_conduction_states_at_300_K_per_cm3": 1.6e+20, "distance_to_the_next_conduction_band_of_its_spin_eV": 0.23, "hole_mass_mₑ": 13, "hole_masses_by_direction_mₑ": {"in the ab plane": 10, "along c": 27}, "hole_density_of_states_mass_mₑ": 9.4, "effective_density_of_valence_states_at_300_K_per_cm3": 7.2e+20, "distance_to_the_next_valence_band_of_its_spin_eV": 0.04}, "ground_state": {"method": "r²SCAN+rVV10", "program": "dft", "energy_above_hull_meV_per_atom": 48, "magnetic_order": "antiferromagnetic"}, "notes_on_the_results": {"notes": ["Electrons: 1.41 mₑ in the ab plane and 900 along c, with a harmonic mean of 2.11. Their density-of-states mass, with all bands and valleys, is 3.39 mₑ. At the edge's own wavevector, the next band of its spin lies 0.35 eV higher. Among the states within 0.1 eV of the edge, that vertical distance falls to about 0.23 eV.", "The gap of these bands, 0.86 eV, is well under HSE06's, 1.98, so their edges may be other states than the real ones, or have other shapes.", "The magnetic cell is twice as large as the crystal's primitive cell. That folds the bands, so the next band can be the same one, brought from another wavevector."]}, "run_times": {"this_property": ["r²SCAN+rVV10 single point with band energies, 6 runs (14 atoms, 72 k-points, spin-polarised): from 29 s (bands at 2 k-points) to 3.4 min (bands at 320 k-points) on 16 vCPUs, summing to 7.8 min.", "BoltzTraP2, band interpolation and Boltzmann transport (14 atoms, 12 bands, 330 irreducible k-points): 4 s on 4 vCPUs (Intel Xeon).", "Together these used 2.1 vCPU-hours."]}}